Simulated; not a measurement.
{"formula": "Mg3AgZn", "space_group": "Cmcm", "property": "electric field gradients and quadrupole couplings", "method": {"name": "r²SCAN", "program": "dft", "known_error": "In our tests on 74 crystals, 83 quadrupole couplings of various elements lay typically 10% from the measured ones, and within 25% four times in five, though small ones can be far off."}, "notes": ["The gradients are for atoms at rest. Vzz is the tensor's principal value of largest size. A coupling is the size of eQVzz/h, for the isotope's tabulated quadrupole moment Q (Stone, IAEA, INDC(NDS)-0833, 2021). A site's number counts its element's sites in the structure's order."], "caution": "Some of these results are doubtful; see the notes after them.", "structure": {"cell": {"a": 4.62, "b": 17.439, "c": 4.635}, "sites": [["Mg", "4c", 0, 0.0611, 0.25], ["Mg", "4c", 0, 0.2499, 0.25], ["Mg", "4c", 0, 0.4383, 0.25], ["Ag", "4c", 0, 0.8462, 0.25], ["Zn", "4c", 0, 0.6548, 0.25]], "relaxed_in": "r²SCAN", "starting_structure": "a calculated one from the Alexandria database"}, "values": {"sites": {"Mg1": {"Vzz_1e21_V_per_m2": -0.25, "asymmetry": 0.77, "isotope": "25Mg", "quadrupole_coupling_size_MHz": 1.23, "highest_NQR_line_MHz": 0.337}, "Mg2": {"Vzz_1e21_V_per_m2": 0.07, "asymmetry": 0.55, "isotope": "25Mg", "quadrupole_coupling_size_MHz": 0.313, "highest_NQR_line_MHz": 0.089}, "Mg3": {"Vzz_1e21_V_per_m2": -0.27, "asymmetry": 0.52, "isotope": "25Mg", "quadrupole_coupling_size_MHz": 1.32, "highest_NQR_line_MHz": 0.377}, "Ag": {"Vzz_1e21_V_per_m2": null}, "Zn": {"Vzz_1e21_V_per_m2": 0.51, "asymmetry": 0.04, "Vzz_axis": "along b", "isotope": "67Zn", "quadrupole_coupling_size_MHz": 1.5, "highest_NQR_line_MHz": 0.45}}}, "ground_state": {"method": "r²SCAN", "program": "dft", "energy_above_hull_meV_per_atom": 44, "magnetic_order": "none"}, "notes_on_the_results": {"notes": ["In 10²¹ V/m², Vzz comes out as +0.46 (asymmetry 0.08) at Ag. That isn't given as a value, since it changes much with the k-points.", "At Zn, a coarser mesh of k-points changes the gradient by 8%.", "At Mg1, Mg2 and Mg3, a coarser mesh of k-points may change the gradient by up to a quarter, or by 0.04 × 10²¹ V/m² where it is small."]}, "run_times": {"this_property": ["r²SCAN single point with electric field gradients, 2 runs (10 atoms): 14 s (1,080 k-points) and 20 s (2,160 k-points) on 16 vCPUs (AMD EPYC)."]}}